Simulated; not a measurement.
{"formula": "Na2LiBiBr6", "space_group": "R3", "property": "electric field gradients and quadrupole couplings", "method": {"name": "r²SCAN+rVV10", "program": "dft", "known_error": "In our tests on 74 crystals, 83 quadrupole couplings of various elements lay typically 10% from the measured ones, and within 25% four times in five, though small ones can be far off."}, "notes": ["The gradients are for atoms at rest. Vzz is the tensor's principal value of largest size. A coupling is the size of eQVzz/h, for the isotope's tabulated quadrupole moment Q (Stone, IAEA, INDC(NDS)-0833, 2021, and for Bi arXiv:2503.19488). A site's number counts its element's sites in the structure's order. The gradients are calculated with harder PAW data than usual, which can change the gradients at elements other than Bi by about a tenth.", "Spin–orbit coupling is left out, which can move the gradients at and beside Bi. In our tests it moved some heavy elements' by next to nothing, and Bi's in Bi₂Se₃ by over half.", "The remaining notes are on the crystal's structure and ground state.", "Without spin–orbit coupling, the gap in r²SCAN+rVV10 of a compound of Pb, Bi or Po can be far wider than the real one, as it is in PbTe and Bi₂Te₃.", "With spin–orbit coupling a gap in r²SCAN+rVV10 is usually too narrow, so it needn't be nearer the real one than the gap without."], "values": {"sites": {"Na1": {"Vzz_1e21_V_per_m2": 0.036, "asymmetry": 0.0, "isotope": "23Na", "quadrupole_coupling_size_MHz": 0.09, "highest_NQR_line_MHz": 0.045}, "Na2": {"Vzz_1e21_V_per_m2": -0.08, "asymmetry": 0.0, "isotope": "23Na", "quadrupole_coupling_size_MHz": 0.201, "highest_NQR_line_MHz": 0.101}, "Li": {"Vzz_1e21_V_per_m2": 0.007, "asymmetry": 0.0, "isotope": "7Li", "quadrupole_coupling_size_MHz": 0.0064, "highest_NQR_line_MHz": 0.0032}, "Bi": {"Vzz_1e21_V_per_m2": 0.42, "asymmetry": 0.0, "Vzz_axis": "along c", "isotope": "209Bi", "quadrupole_coupling_size_MHz": 4.32, "highest_NQR_line_MHz": 0.721}, "Br1": {"Vzz_1e21_V_per_m2": 19.5, "asymmetry": 0.09, "isotope": "79Br", "quadrupole_coupling_size_MHz": 146, "highest_NQR_line_MHz": 73.0}, "Br2": {"Vzz_1e21_V_per_m2": 17.7, "asymmetry": 0.3, "isotope": "79Br", "quadrupole_coupling_size_MHz": 132, "highest_NQR_line_MHz": 67.1}}}, "structure": {"cell": {"a": 7.072, "c": 20.725}, "sites": [["Na", "3a", 0, 0, 0], ["Na", "3a", 0, 0, 0.495], ["Li", "3a", 0, 0, 0.6681], ["Bi", "3a", 0, 0, 0.3181], ["Br", "9b", 0.0117, 0.3268, 0.5819], ["Br", "9b", 0.0015, 0.6459, 0.0707]], "relaxed_in": "r²SCAN+rVV10", "starting_structure": "a calculated one from the Alexandria database"}, "ground_state": {"method": "r²SCAN+rVV10", "program": "dft", "energy_above_hull_meV_per_atom": 15, "magnetic_order": "none"}, "notes_on_the_results": {"notes": ["By Löwdin's projections, Bi's p orbital along the axis of Vzz holds 0.67 electrons, and the two across it 0.68 each on average. These counts move charge from anions to cations, so they compare only between sites with like neighbours, and to about 0.03 electron. In our tests an imbalance of under 0.2 electron followed the gradient poorly."]}, "run_times": {"this_property": ["r²SCAN+rVV10 single point with electric field gradients (10 atoms, 162 k-points, 800 eV cutoff): 2.1 min on 4 vCPUs (Intel Xeon).", "r²SCAN+rVV10 single point (10 atoms, 162 k-points): 28 s on 4 vCPUs (Intel Xeon).", "Together these used 10 vCPU-minutes."]}}